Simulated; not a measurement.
{"film": "MoSi2", "face": "tetragonal MoSi₂(112)", "precursor": "MoO2Cl2", "co_reactants": ["SiH4", "H2"], "about": "A calculated cycle of thermal atomic layer deposition (ALD), in growth on one face of the film itself, so it says nothing of nucleation on another material. Its values are calculated, and use a measurement only where they say so. The precursor and the process may never have been tried, and volatility wasn't calculated. * marks an adsorbed species, (g) a gas and (s) a solid. Formulas show which atoms are joined, and no multiple bonds.", "caveat": "In rev-vdW-DF2's tests of this slab with Cl, CO and an adatom, a finer k-mesh than the energies' moved an energy of adsorption by up to 0.02 eV (1.8%), a wider cell (where the site was the same) by 0.03 eV (2.3%), and more held layers by 0.09 eV (7.4%), where the percentages are of those energies' mean size. Its outer atoms shift off their symmetric places, in patterns that lie within 0.02 eV a cell of one another. The film is taken to be this form of the crystal, though it may grow in another, or be amorphous.", "series": ["Thermal ALD on tetragonal MoSi₂(112) with SiH4 and then H2, in which the metal's precursor changes", "Thermal ALD on tetragonal MoSi₂(112) from MoO2Cl2, in which the co-reactant changes", "Thermal ALD from MoO2Cl2 and SiH4 and then H2, in which the film or its face changes"], "conditions": "MoO2Cl2 at 10 Pa for 2 s, then SiH4 at 100 Pa for 10 s, then H2 at 100 Pa for 10 s, each followed by 5 s in vacuum.", "method": {"slab": "The slab was cut from the crystal at rev-vdW-DF2's lattice (a = 3.215, c = 7.867 Å), and is 8.3 Å thick, with its lowest 57% of atoms held and Si outermost. In rev-vdW-DF2 it had the lowest surface energy of 19 endings of 9 low-index faces that aren't polar, each in its smallest cell, at chemical potentials midway between those of the film's equilibria with its two neighbouring solids.", "dft": "Plane-wave PAW DFT in our DFT code. Each adsorbed fragment and each step was calculated alone on a slab about 11 to 14 Å wide. Learned potentials proposed poses and paths, and rev-vdW-DF2 gave the structures and the adsorbates' harmonic vibrations. r²SCAN+rVV10, optB88-vdW and RPBE are single points on those. optB88-vdW is close kin to rev-vdW-DF2, so their agreement shows little. RPBE has no dispersion, and can leave a molecule unbound on those structures, which acts as a false barrier to its landing, so its kinetics means little for bulky precursors.", "network": "The steps were listed by rule: the loss of each ligand, the scissions of small fragments, chosen transfers of H and of ligands, and the ways to volatile products. A step outside that list may be faster. A metal complex or silane that any of our cycles doses is taken only in the pose in which it lands, even where a step makes it on the face. Some have a form that is lower by 0.2 to about 2 eV, so such a step can be far too slow.", "rates": "Harmonic transition-state theory, on the adsorbates' own modes less a saddle's lowest, with those under 50 cm⁻¹ raised to that, and ideal gases with their full entropy. There's no tunnelling, and equivalent paths count once. Diffusion and a molecule's landing in its adsorbed state are assumed to have no barrier. An atom joins or leaves a solid, with no barrier, as a bare adatom. On a flat face a lone one usually lies well above the solid, so the last ligand may leave more easily at a real step or island. A metal atom can also do so with one of the face's O, as at a kink, and in a further run with one halogen. Either can give etching, which may or may not be real. Where DFT's layers of a compound film's own elements, or of Al or Zn, gather into islands, atoms also pass straight between those and the solids, which can speed etching as well as growth, though a step's values are a lone adatom's. Other atoms first have to leave theirs.", "simulation": "Our own mean-field rate equations, with 15 sites a nm² and nothing fitted to measurements, ran from the clean face for up to 100 cycles. Residues can go on building up for thousands, so even a growth that isn't marked as still changing may later fall, or stop. By-products never return, one with a metal, Si or B but no C or H leaves no faster than its vapour pressure in that functional allows (where it isn't also a reactant, and the calculated solids and 100 Pa of O2 can make it up; RPBE's is often many powers of ten above the others', and can give false etching), and the face keeps its structure. In a cycle, residues stay on top and block the face, and a solid that their chemical potentials favour is only noted. The precursor was also run by itself, on the steps that all its cycles on this face share, and once more with its metal's carbides, nitrides, oxides and phosphides free to grow and one atomic layer of the film within reach. Any carbon of its own can also become graphite, with no barrier, in a third such run, and in no other. In those three its own O, and its N except on a nitride, are crowded as its other fragments are. No other solid has a surface of its own, so the model can miss the growth of an oxide that ends a real window. The cycles ended sooner only where they repeated exactly, or were very slow to integrate. Any others are marked as still changing if their deposit varied by over 5% plus 0.005 atoms a nm² in the last 30, unless they swing. A swing's mean can depend on the time steps. The metal and each calculated compound of the film's two elements can grow, with no barrier to nucleation or to mixing, though a bare metal atom reaches a compound only through its pure solid, and one atomic layer of the earlier film can react in each cycle, or in the whole of a reactant's run by itself. Many windows rest on that depth. Si or B that nothing takes up stays adsorbed, so its dose limits itself by assumption. Bare foreign adatoms that are under 1e-20 a site name no solid, unless the face also holds islands of them, or bare carbon chains.", "crowding": "A fragment's binding weakens as in DFT's layers of it, or of one with the same two or more atoms other than H, and steeply beyond the densest, which a small cell can make too sharp for a large ligand. Any other, and NH3, is raised by the layer's spreading pressure times its van der Waals footprint, and if it's volatile by at most its binding. Any attraction in DFT's layers is left out, unless single atoms gather into islands. A gas with a calculated vapour pressure counts as volatile above 1e-4 Pa, a sharp switch that can itself start or stop the growth. Only this cycle's own layers lend their curves, so another cycle on this face may crowd the same fragment differently. A molecule that may lie on top of the layer takes almost no room, so one that evaporates slowly can pile up past a layer. A metal complex's saddle is raised as its reactants are, and any other by the mean of its two sides. There are no hydrogen bonds between unlike species, so NH3 and H2O are hindered too much. In 5678 of our rev-vdW-DF2 calculations of a fragment or a saddle in a layer of another, made after this rule was chosen, the mean rise was 0.52 eV, and 0.80 eV by this rule, whose mean error was 0.50 eV (77% of the rises' mean size). 40% of those layers were of O, CO, Cl or F, and 75% on pure metals. A full layer can jam, since a step's products need their whole size in it, which can give a false lack of growth. Growth can be very sensitive to those sizes: making one residue 7% smaller cut one cycle's a hundredfold, and giving fragments that differ only in H their own sizes, in place of one, moved some onsets by over 200 K, in several functionals alike. The model also assumes that H crowds only H, that bare metal atoms crowd only each other, that a co-reactant's own O, N, halogen, Si, B, Al or Zn species crowd only each other (but for O beside a halide or oxide precursor), and that all the rest crowd each other. In DFT's layers those groups do crowd each other. The assumption stands in for a real layer's defects and for reactions on top of it, so the groups' amounts can add up to more than a real face holds. One further run has a single group."}, "checks_against_measurements": ["This model missed our pass mark against published processes (70% of each outcome right, and temperatures within 50 K, better than guessing their median and 75% in order). So did an earlier version, whose cases guided its changes. It ran at its own doses, on flat faces, and is fitted to no case, but wasn't built blind to any. Growth counted, self-limited or not, at any temperature that the paper tried, unless one foreign solid stayed favoured. The figures are rev-vdW-DF2's. Its new cases are too few for a pass. Of 6 processes that grew the metal, it grew it in 3, but all of those are just old cases with one more dose. In 6 that grew an oxide or a nitride, it grew no metal, but nothing else either. For 7 precursors, its temperatures of decomposition were a mean 219 K from the published ones (42% of the absolute temperature; +162 K with its sign), or 120 K (23%; +40 K) if their carbon can become graphite, against 85 K for guessing their median. Many of the published ones are only upper bounds, and one is disputed. On the old cases, which are no test of the changes, it grew the metal in 19 of the 24 that did (RPBE in 4, and rev-vdW-DF2 in 2 if every adsorbate crowds every other), and wrongly in 3 of the 11 that didn't. It was off by 78 K (16%; +58 K) in 18 lowest reported temperatures of growth, against 47 K for guessing, and by 267 K (50%; +255 K) in 8 of decomposition, or 126 K (24%; +37 K) with graphite, against 86 K. Temperatures outside 50 to 650 °C count as those ends, and without graphite 9 of the 15 precursors didn't decompose below 650 °C. Most of the processes that grew the metal burn the ligands of Ru, Rh or Ir, and none confirms the model's growth from a chloride, or of a silicide or an aluminide.", "Against the tabulated enthalpies of 26 whole reactions of 12 precursors (halides, carbonyls and RuO₄), for each molecule of precursor, the mean absolute error was 1.57 eV (47% of the mean size) in rev-vdW-DF2, 1.59 (47%) in r²SCAN+rVV10, 1.94 (57%) in optB88-vdW and 1.76 (52%) in RPBE. Every one was too far uphill in every method, so the methods' spread doesn't show this error. VASP repeated three of them in all but RPBE, and was a further 0.05 to 0.36 eV uphill (2% to 13% of the error). In rev-vdW-DF2, 93 differences between them of over 0.3 eV (5.1 on average) were 15% off, and 95% had the right sign. So rev-vdW-DF2 missed our pass mark (0.5 eV and 15%). For 3 that burn two precursors' ligands, the mean absolute error was 5.53 eV (8.9% of the mean size) in rev-vdW-DF2, 4.46 (7.1%) in r²SCAN+rVV10, 5.67 (9.1%) in optB88-vdW and 4.88 (7.8%) in RPBE. So rev-vdW-DF2 missed our pass mark (the same).", "Against 15 barriers of small molecules on Ru, Rh, Ir and NiAl, derived from measurements (three are those of functionals that match molecular beams, one of them RPBE), the mean absolute error was 0.41 eV (46% of the mean size) in rev-vdW-DF2, 0.50 (55%) in r²SCAN+rVV10, 0.35 (39%) in optB88-vdW and 0.16 (18%) in RPBE. On average rev-vdW-DF2 put the 7 from the gas 0.56 eV (77%) too low, the 5 splittings on the surface 0.29 eV (31%) too low and the 3 recombinations 0.28 eV (22%) too high. In rev-vdW-DF2, 29 differences between them of over 0.2 eV (0.87 on average) were 58% off, and 86% had the right sign. So rev-vdW-DF2 missed our pass mark (0.2 eV and 25%, with differences under 50% off and 85% right in sign). RPBE met it. Trends between faces are barely tested. No measured case had a halogen, a precursor or a large ligand, or was on Mo or a silicide.", "Against 9 binding energies of H, O and small molecules on Ru, Rh and Ir, derived from measurements, the mean absolute error was 0.33 eV (29% of the mean size) in rev-vdW-DF2, 0.49 (43%) in r²SCAN+rVV10, 0.33 (29%) in optB88-vdW and 0.29 (25%) in RPBE. In rev-vdW-DF2, all of them were too strong. RPBE's error is mostly that of NH₃ and two alkanes, which it binds too weakly or not at all. In rev-vdW-DF2, 7 differences between them of over 0.2 eV (0.61 on average) were 25% off, and 100% had the right sign. So rev-vdW-DF2 missed our pass mark (0.2 eV and 25%, with differences under 50% off and 85% right in sign). Trends between faces are barely tested. No measured case had a halogen, a precursor or a large ligand, or was on Mo or a compound."], "this_network": {"fragments": 45, "steps": {"with a saddle": 64, "with no saddle on their lowest proposed path": 4, "with an estimated top": 3, "dropped, since a fragment of theirs falls apart by itself": 1, "left out for want of a value": 1}, "layers": 9, "left_out": ["MoO(OH)Cl2* + H* → MoOCl2* + H2O*"]}, "how_steps_are_given": "Each functional's list is the reaction energy and the barrier (electronic, in eV), and log10 of the rate constant per second at 200, 300 and 400 °C. All are for the bare face, and count from reactants that lie apart, so crowding changes them. A rate is the constant times each reactant's coverage, and a landing's is for one site at its dose's pressure. The bonds and the prefactor are rev-vdW-DF2's, and the prefactor goes with the electronic barrier at 300 °C. The lists of fastest steps rank only scissions, chosen transfers and desorption, and not additions or most other reverse steps, which may be faster.", "cycle": {"simulation": "rev-vdW-DF2's at 575 °C", "outcome": "self-limited growth, with solid SiO2 favoured", "its last cycle's balance for each Mo atom, to two figures, without traces but with side reactions, which an endless supply of gas can make huge": "1.1 MoO2Cl2(g) + 4.9 SiH4(g) → MoSi2(s) + SiCl2(g) + 1.9 SiO(g) + 9.7 H2(g) + 0.12 H2O(g)", "route": "One closed route along that cycle's net flows, for one unit of MoSi2. Others run beside it, so its net reaction needn't be the balance. On balance this route takes up no H2.", "net": {"reaction": "MoO2Cl2(g) + 5 SiH4(g) → MoSi2(s) + SiCl2(g) + 2 SiO(g) + 10 H2(g)", "electronic energy, and free energy at 200, 300 and 400 °C with each gas at 1 bar, in eV": {"rev-vdW-DF2": [1.11, -3.15, -3.95, -4.77], "r²SCAN+rVV10": [2.07, -2.19, -2.99, -3.81], "optB88-vdW": [1.67, -2.59, -3.39, -4.21], "RPBE": [1.98, -2.28, -3.08, -3.9]}, "agreement": "The functionals agree on the sign at 300 °C, where they differ by up to 0.96 eV, or 29% of its mean size.", "by_other_methods": {"about": "Enthalpy at 298 K, partly from measurement. The gases and the solid's free atoms are in each method, in Gaussians, with rev-vdW-DF2's vibrations. The atoms condense by their elements' measured enthalpies of sublimation (CRC Handbook, 2000), and a compound forms from its elements in rev-vdW-DF2. It has no spin–orbit coupling, whose lowering of a heavy atom would put deposition further downhill. No rate or simulation uses it. Against the tabulated enthalpies of 12 reductions of gaseous halides and oxides by H₂, the mean absolute error was 0.46 eV (20% of the mean size) in ωB97M-V, 0.55 (23%) in ωB97M(2) and 0.35 (15%) in CCSD(T). So ωB97M-V missed our pass mark (0.5 eV and 15%). On the 26 reactions by which the slabs' methods were checked, the mean absolute error was 0.72 eV (21% of the mean size) in ωB97M-V, 0.85 (25%) in ωB97M(2) and 0.32 (9.4%) in CCSD(T). On the 3 that burn ligands, the mean absolute error was 1.68 eV (2.7% of the mean size) in ωB97M-V, 1.68 (2.7%) in ωB97M(2) and 0.32 (2.1%) in CCSD(T) (on the 1 that gave a value). No scored case had Rh or Ir.", "enthalpy_at_25_°C_eV": {"CCSD(T)": -0.2, "ωB97M-V": -0.52, "ωB97M(2)": 0.43}}}, "doses": [{"dose": "MoO2Cl2", "sum": "MoO2Cl2(g) + 3 Si* → MoSi2(s) + SiCl2(g) + 2 O*", "steps": [{"step": "MoO2Cl2(g) → MoO2Cl2*", "rev-vdW-DF2": [-2.96, 0.0, 3.8, 3.7, 3.7], "r²SCAN+rVV10": [-3.25, 0.0, 3.8, 3.7, 3.7], "optB88-vdW": [-3.02, 0.0, 3.8, 3.7, 3.7], "RPBE": [-1.4, 0.0, 3.8, 3.7, 3.7]}, {"step": "MoO2Cl2* → MoO2Cl* + Cl*", "rev-vdW-DF2": [-1.05, 0.19, 10.9, 11.2, 11.4], "r²SCAN+rVV10": [-1.29, 0.0, 13.0, 13.0, 13.0], "optB88-vdW": [-0.99, 0.22, 10.5, 10.9, 11.2], "RPBE": [-1.35, 0.19, 10.8, 11.1, 11.4], "bonds_at_the_saddle": "Mo–Cl 3.00 Å", "log10_prefactor": 12.8}, {"step": "MoO2Cl* → MoO2* + Cl*", "rev-vdW-DF2": [-0.28, 0.35, 8.7, 9.4, 9.8], "r²SCAN+rVV10": [-0.41, 0.42, 8.0, 8.8, 9.3], "optB88-vdW": [-0.27, 0.36, 8.6, 9.2, 9.7], "RPBE": [-0.44, 0.38, 8.4, 9.1, 9.6], "bonds_at_the_saddle": "Mo–Cl 2.77 Å", "log10_prefactor": 12.4}, {"step": "MoO2* → MoO* + O*", "rev-vdW-DF2": [0.28, 1.18, 0.2, 2.4, 3.9], "r²SCAN+rVV10": [0.42, 1.35, -1.7, 0.8, 2.6], "optB88-vdW": [0.26, 1.17, 0.2, 2.4, 3.9], "RPBE": [0.41, 1.38, -2.0, 0.6, 2.4], "bonds_at_the_saddle": "Mo–O 2.21 Å", "log10_prefactor": 12.7}, {"step": "MoO* → Mo(s) + O*, as at a kink, with no saddle by assumption", "reaction_energy_eV": {"rev-vdW-DF2": -0.27, "r²SCAN+rVV10": -0.16, "optB88-vdW": -0.31, "RPBE": 0.09}}, {"step": "1/2 Mo(s) + Si* → 1/2 MoSi2(s)", "times": "2", "reaction_energy_eV": {"rev-vdW-DF2": -0.72, "r²SCAN+rVV10": -0.85, "optB88-vdW": -0.66, "RPBE": -0.72}}, {"step": "Cl* + Si* → SiCl*", "rev-vdW-DF2": [0.59, 0.89, 3.0, 4.7, 5.8], "r²SCAN+rVV10": [0.56, 1.07, 1.0, 3.0, 4.4], "optB88-vdW": [0.61, 0.84, 3.6, 5.1, 6.2], "RPBE": [0.62, 0.97, 2.2, 4.0, 5.2], "bonds_at_the_saddle": "Si–Cl 2.22 Å", "log10_prefactor": 12.5}, {"step": "SiCl* + Cl* → SiCl2*", "rev-vdW-DF2": [0.26, 0.56, 6.3, 7.3, 8.1], "r²SCAN+rVV10": [0.31, 0.68, 5.0, 6.3, 7.1], "optB88-vdW": [0.18, 0.5, 6.9, 7.8, 8.5], "RPBE": [0.37, 0.69, 4.9, 6.2, 7.1], "bonds_at_the_saddle": "Cl–Si 2.32 Å", "log10_prefactor": 12.2}, {"step": "SiCl2* → SiCl2(g)", "rev-vdW-DF2": [2.14, 2.14, -4.7, -1.0, 1.7], "r²SCAN+rVV10": [2.51, 2.51, -8.7, -4.2, -1.1], "optB88-vdW": [2.11, 2.11, -4.4, -0.7, 1.8], "RPBE": [1.42, 1.42, 3.0, 5.4, 7.0], "log10_prefactor": 17.9}]}, {"dose": "SiH4", "sum": "5 SiH4(g) + 2 O* → 2 SiO(g) + 10 H2(g) + 3 Si*", "steps": [{"step": "SiH4(g) → SiH4*", "times": "5", "rev-vdW-DF2": [-0.23, 0.0, 5.2, 5.1, 5.1], "r²SCAN+rVV10": [-0.22, 0.0, 5.2, 5.1, 5.1], "optB88-vdW": [-0.28, 0.0, 5.2, 5.1, 5.1], "RPBE": [0.1, 0.1, 3.1, 3.6, 3.9]}, {"step": "SiH4* → SiH3* + H*", "times": "5", "rev-vdW-DF2": [-1.08, 0.46, 6.4, 7.2, 7.7], "r²SCAN+rVV10": [-1.25, 0.39, 7.2, 7.8, 8.3], "optB88-vdW": [-1.06, 0.55, 5.5, 6.4, 7.0], "RPBE": [-1.09, 0.6, 5.0, 6.0, 6.7], "bonds_at_the_saddle": "Si–H 1.83 Å", "log10_prefactor": 11.2}, {"step": "SiH3* → SiH2* + H*", "times": "5", "rev-vdW-DF2": [-0.35, 0.28, 8.9, 9.3, 9.6], "r²SCAN+rVV10": [-0.47, 0.24, 9.2, 9.6, 9.9], "optB88-vdW": [-0.28, 0.4, 7.5, 8.2, 8.7], "RPBE": [-0.2, 0.49, 6.6, 7.4, 8.0], "bonds_at_the_saddle": "Si–H 1.99 Å", "log10_prefactor": 11.7}, {"step": "SiH2* → SiH* + H*", "times": "5", "rev-vdW-DF2": [-0.22, 0.57, 6.9, 7.9, 8.6], "r²SCAN+rVV10": [-0.29, 0.65, 6.1, 7.3, 8.1], "optB88-vdW": [-0.13, 0.63, 6.4, 7.4, 8.2], "RPBE": [-0.25, 0.64, 6.2, 7.3, 8.1], "bonds_at_the_saddle": "Si–H 2.00 Å", "log10_prefactor": 13.0}, {"step": "SiH* → Si* + H*", "times": "5", "rev-vdW-DF2": [-0.4, 0.44, 8.8, 9.6, 10.1], "r²SCAN+rVV10": [-0.34, 0.53, 7.9, 8.8, 9.5], "optB88-vdW": [-0.42, 0.46, 8.6, 9.4, 10.0], "RPBE": [-0.44, 0.44, 8.8, 9.6, 10.1], "bonds_at_the_saddle": "Si–H 1.57 Å", "log10_prefactor": 13.4}, {"step": "Si* + O* → SiO*", "times": "2", "rev-vdW-DF2": [-0.06, 0.78, 4.6, 6.1, 7.1], "r²SCAN+rVV10": [-0.08, 0.9, 3.3, 4.9, 6.1], "optB88-vdW": [-0.05, 0.71, 5.3, 6.6, 7.6], "RPBE": [-0.17, 0.78, 4.5, 6.0, 7.0], "bonds_at_the_saddle": "O–Si 2.95 Å", "log10_prefactor": 12.9}, {"step": "SiO* → SiO(g)", "times": "2", "rev-vdW-DF2": [2.44, 2.44, -9.0, -4.6, -1.5], "r²SCAN+rVV10": [2.8, 2.8, -12.8, -7.7, -4.2], "optB88-vdW": [2.32, 2.32, -7.7, -3.5, -0.6], "RPBE": [1.97, 1.97, -4.0, -0.4, 2.0], "log10_prefactor": 16.9}, {"step": "2 H* → H2*", "times": "10", "rev-vdW-DF2": [0.98, 1.68, -3.9, -0.9, 1.2], "r²SCAN+rVV10": [1.19, 1.86, -5.8, -2.5, -0.1], "optB88-vdW": [1.0, 1.76, -4.7, -1.6, 0.6], "RPBE": [0.97, 1.75, -4.6, -1.5, 0.7], "bonds_at_the_saddle": "H–H 0.95 Å", "log10_prefactor": 13.8}, {"step": "H2* → H2(g)", "times": "10", "rev-vdW-DF2": [0.06, 0.06, 11.5, 11.4, 11.4], "r²SCAN+rVV10": [0.06, 0.06, 11.5, 11.5, 11.4], "optB88-vdW": [0.08, 0.08, 11.3, 11.3, 11.2], "RPBE": [-0.02, 0.0, 12.3, 12.1, 12.0], "log10_prefactor": 12.0}]}]}, "competing_reactions": {"fastest_steps_of_each_reactant_and_ligand": {"MoO2Cl2*": [{"step": "MoO2Cl2* → MoO2Cl* + Cl*", "values": "as above"}, {"step": "MoO2Cl2* → MoOCl2* + O*", "rev-vdW-DF2": [-0.43, 0.39, 8.9, 9.6, 10.1], "r²SCAN+rVV10": [-0.68, 0.17, 11.2, 11.5, 11.7], "optB88-vdW": [-0.37, 0.47, 8.1, 8.9, 9.5], "RPBE": [-0.33, 0.52, 7.5, 8.4, 9.1], "bonds_at_the_saddle": "Mo–O 2.59 Å", "log10_prefactor": 13.0}, {"step": "MoO2Cl2* + Si* → MoO2Cl* + SiCl*", "rev-vdW-DF2": [-0.47, 0.66, 5.9, 7.1, 8.0], "r²SCAN+rVV10": [-0.73, 0.57, 6.9, 7.9, 8.7], "optB88-vdW": [-0.38, 0.65, 6.0, 7.2, 8.1], "RPBE": [-0.73, 0.55, 7.2, 8.2, 8.9], "bonds_at_the_saddle": "Mo–Cl 2.43 Å, Cl–Si 2.97 Å", "log10_prefactor": 13.0}, {"step": "MoO2Cl2* → MoO2Cl2(g)", "rev-vdW-DF2": [2.96, 2.96, -12.6, -7.3, -3.5], "r²SCAN+rVV10": [3.25, 3.25, -15.6, -9.8, -5.7], "optB88-vdW": [3.02, 3.02, -13.2, -7.8, -4.0], "RPBE": [1.4, 1.4, 4.1, 6.5, 8.2], "log10_prefactor": 18.8}], "SiH4*": [{"step": "SiH4* → SiH4(g)", "rev-vdW-DF2": [0.23, 0.23, 11.5, 11.7, 11.8], "r²SCAN+rVV10": [0.22, 0.22, 11.5, 11.8, 11.9], "optB88-vdW": [0.28, 0.28, 11.0, 11.3, 11.5], "RPBE": [-0.1, 0.0, 13.0, 13.1, 13.1], "log10_prefactor": 13.7}, {"step": "SiH4* → SiH3* + H*", "values": "as above"}, {"step": "SiH4* + Cl* → SiH3* + HCl*", "rev-vdW-DF2": [0.67, 1.46, -3.2, -0.7, 1.1], "r²SCAN+rVV10": [0.69, 1.52, -3.9, -1.3, 0.6], "optB88-vdW": [0.73, 1.56, -4.3, -1.6, 0.4], "RPBE": [0.65, 1.65, -5.3, -2.4, -0.3], "bonds_at_the_saddle": "Si–H 1.80 Å, H–Cl 1.70 Å", "log10_prefactor": 12.1}], "H2*": [{"step": "H2* → H2(g)", "values": "as above"}, {"step": "H2* → 2 H*", "rev-vdW-DF2": [-0.98, 0.7, 3.0, 4.2, 4.9], "r²SCAN+rVV10": [-1.19, 0.66, 3.4, 4.5, 5.2], "optB88-vdW": [-1.0, 0.76, 2.4, 3.6, 4.5], "RPBE": [-0.97, 0.78, 2.2, 3.4, 4.3], "bonds_at_the_saddle": "H–H 0.95 Å", "log10_prefactor": 10.3}, {"step": "H2* + O* → OH* + H*", "rev-vdW-DF2": [-0.91, 0.76, 1.8, 3.2, 4.1], "r²SCAN+rVV10": [-1.14, 0.68, 2.7, 3.9, 4.7], "optB88-vdW": [-0.84, 0.85, 0.9, 2.4, 3.4], "RPBE": [-1.12, 0.84, 1.1, 2.5, 3.5], "bonds_at_the_saddle": "H–H 0.95 Å, H–O 1.34 Å", "log10_prefactor": 9.9}]}, "the_precursor_alone": {"about": "One dose and purge of the precursor on the clean face at 400 °C, in rev-vdW-DF2's simulation.", "gases_given_off_less_taken_up_per_nm2": {"MoO2Cl2(g)": -8.1, "SiCl2(g)": 5.5, "MoOCl3(g)": 1.6, "MoCl4(g)": 0.04, "MoOCl2(g)": 0.011}, "left_on_each_nm2": {"O*": 14, "SiO*": 0.07}, "one_of_its_routes": "1/15 MoSi2(s) + MoO2Cl2(g) → 2/15 Mo3Si(s) + 2/3 MoOCl3(g) + 4/3 O*", "steps": [{"step": "MoO2Cl2(g) → MoO2Cl2*", "values": "as above"}, {"step": "MoO2Cl2* → MoO2Cl* + Cl*", "values": "as above"}, {"step": "MoO2Cl* → MoOCl* + O*", "rev-vdW-DF2": [-0.12, 0.87, 3.4, 5.0, 6.1], "r²SCAN+rVV10": [-0.14, 1.06, 1.4, 3.4, 4.7], "optB88-vdW": [-0.15, 0.85, 3.6, 5.2, 6.3], "RPBE": [-0.04, 0.99, 2.1, 4.0, 5.2], "bonds_at_the_saddle": "Mo–O 2.22 Å", "log10_prefactor": 12.7}, {"step": "MoOCl* → MoO* + Cl*", "times": "1/3", "rev-vdW-DF2": [0.13, 0.74, 4.8, 6.1, 7.1], "r²SCAN+rVV10": [0.14, 0.86, 3.5, 5.1, 6.2], "optB88-vdW": [0.14, 0.75, 4.7, 6.1, 7.1], "RPBE": [0.02, 0.74, 4.8, 6.1, 7.1], "bonds_at_the_saddle": "Mo–Cl 3.03 Å", "log10_prefactor": 12.7}, {"step": "MoOCl* + Cl* → MoOCl2*", "times": "2/3", "rev-vdW-DF2": [0.75, 0.89, 2.9, 4.5, 5.7], "r²SCAN+rVV10": [0.74, 0.88, 3.0, 4.6, 5.8], "optB88-vdW": [0.78, 0.88, 3.0, 4.6, 5.8], "RPBE": [1.07, 1.1, 0.6, 2.7, 4.1], "bonds_at_the_saddle": "Mo–Cl 3.20 Å", "log10_prefactor": 12.4}, {"step": "MoOCl2* + Cl* → MoOCl3*", "times": "2/3", "rev-vdW-DF2": [0.94, 0.98, 1.9, 3.7, 5.0], "r²SCAN+rVV10": [1.12, 1.14, 0.1, 2.2, 3.7], "optB88-vdW": [0.94, 0.95, 2.1, 3.9, 5.2], "RPBE": [1.19, 1.19, -0.3, 1.9, 3.5], "bonds_at_the_saddle": "Mo–Cl 3.07 Å", "log10_prefactor": 12.3}, {"step": "MoOCl3* → MoOCl3(g)", "times": "2/3", "rev-vdW-DF2": [3.14, 3.14, -13.4, -7.7, -3.8], "r²SCAN+rVV10": [3.37, 3.37, -15.8, -9.7, -5.5], "optB88-vdW": [3.08, 3.08, -12.7, -7.2, -3.3], "RPBE": [1.42, 1.42, 4.9, 7.4, 9.1], "log10_prefactor": 19.9}, {"step": "MoO* → Mo(s) + O*, as at a kink, with no saddle by assumption", "times": "1/3", "values": "as above"}, {"step": "3/4 Mo5Si3(s) → 5/4 Mo3Si(s) + Si*", "times": "0.1067", "reaction_energy_eV": {"rev-vdW-DF2": 0.75, "r²SCAN+rVV10": 0.87, "optB88-vdW": 0.73, "RPBE": 0.77}}, {"step": "1/2 Mo(s) + Si* → 1/2 MoSi2(s)", "times": "2/3", "values": "as above"}, {"step": "5/7 MoSi2(s) → 1/7 Mo5Si3(s) + Si*", "times": "0.56", "reaction_energy_eV": {"rev-vdW-DF2": 0.59, "r²SCAN+rVV10": 0.69, "optB88-vdW": 0.53, "RPBE": 0.58}}]}, "by_thermodynamics": {"about": "Each reactant's most favourable overall reaction by itself or with the film, whatever its rate, among the calculated solids and this network's gases, by rev-vdW-DF2's free energy at 300 °C.", "MoO2Cl2": {"reaction": "3/2 MoSi2(s) + MoO2Cl2(g) → 1/2 Mo5Si3(s) + SiO2(s) + 1/2 SiCl4(g)", "electronic energy, and free energy at 200, 300 and 400 °C with each gas at 1 bar, in eV": {"rev-vdW-DF2": [-4.23, -3.56, -3.43, -3.3], "r²SCAN+rVV10": [-4.87, -4.19, -4.06, -3.94], "optB88-vdW": [-4.54, -3.86, -3.73, -3.61], "RPBE": [-3.18, -2.5, -2.37, -2.25]}, "agreement": "The functionals agree on the sign at 300 °C, where they differ by up to 1.69 eV, or 50% of its mean size."}, "SiH4": {"reaction": "SiH4(g) → Si(s) + 2 H2(g)", "electronic energy, and free energy at 200, 300 and 400 °C with each gas at 1 bar, in eV": {"rev-vdW-DF2": [-0.24, -0.74, -0.84, -0.94], "r²SCAN+rVV10": [-0.18, -0.69, -0.78, -0.88], "optB88-vdW": [-0.2, -0.7, -0.8, -0.9], "RPBE": [0.0, -0.51, -0.6, -0.7]}, "agreement": "The functionals agree on the sign at 300 °C, where they differ by up to 0.24 eV, or 32% of its mean size."}, "H2": "none"}, "decomposition_in_the_gas": {"method": "Single points in Gaussian bases in our DFT code, on PBE0-D3(BJ) structures, for the single steps that a search with the learned potential OrbMol-v2 found likeliest. Saddles have transition-state theory's rates, and bonds that break without one a ceiling, from rejoining at every collision. The rates are for 10 Pa of the vapour in 100 Pa of N2, and are forward ones alone, so less is lost where the products rejoin. Surfaces, chains and routes of several steps aren't counted, and can be far faster. Against 5 measured rates of silanes' and aluminium alkyls' eliminations at high pressure, the rates were off by a mean factor of 18.1 in ωB97M-V, 19.8 in PBE0-D3(BJ) and 86.0 in r²SCAN-D4. As free-energy barriers, in ωB97M-V, 8 differences between them of over 0.2 eV (0.68 on average) were 29% off, and 100% had the right sign. So ωB97M-V missed our pass mark (tenfold, with differences under 50% off and 85% right in sign). No transition metal's rate was checked, nor the slowing at low pressure. These rates aren't in the simulation.", "MoO2Cl2": {"fastest_at_400_°C": "MoO2Cl2 → MoO2Cl + Cl", "log10 of a ceiling on the calculated channels' forward rate per second at 200, 300 and 400 °C": {"ωB97M-V": [-27.8, -20.4, -15.4], "PBE0-D3(BJ)": [-28.8, -21.3, -16.1], "r²SCAN-D4": [-30.6, -22.7, -17.2], "ωB97M(2)": [-29.0, -21.4, -16.2], "CCSD(T)": [-27.8, -20.5, -15.4]}}, "SiH4": {"fastest_at_400_°C": "SiH4 → SiH2 + H2", "doubts": ["This molecule is one of the check's. At 837 °C and high pressure, ωB97M-V's rate for single molecules is 7.4 times too slow."], "log10 of the calculated channels' forward rate per second at 200, 300 and 400 °C": {"ωB97M-V": [-13.9, -9.4, -6.3], "PBE0-D3(BJ)": [-14.8, -10.2, -6.9], "r²SCAN-D4": [-15.2, -10.5, -7.2], "ωB97M(2)": [-14.9, -10.2, -7.0], "CCSD(T)": [-14.4, -9.8, -6.7]}}, "H2": {"fastest_at_400_°C": "H2 → 2 H", "log10 of a ceiling on the calculated channels' forward rate per second at 200, 300 and 400 °C": {"ωB97M-V": [-39.8, -31.6, -25.8], "PBE0-D3(BJ)": [-38.0, -30.1, -24.5], "r²SCAN-D4": [-39.4, -31.3, -25.6], "ωB97M(2)": [-39.8, -31.6, -25.8], "CCSD(T)": [-40.2, -31.9, -26.1]}}}}, "simulated_growth": {"about": "Simulated every 25 °C. Growth is the metal's atoms a nm² in the last cycle, and counts from 0.15. It's unlimited, as in chemical vapour deposition, if it's over 30 or if a dose of the precursor by itself still deposits over a quarter as much after 200 to 1,900 s of it, on the shared steps, which lack any traps or routes that this cycle's add. That deposit may then still be changing, by tenfold or more. What one reactant deposits otherwise is named at about that share, and etching is a net loss of the metal. Such rates assume an endless supply of gas. Self-limited growth needn't be saturated, since the cycle may clear the residues that stop a reactant by itself. A window is where growth is self-limited, the metal's share of the deposit is within 9 at.% of the film's, the precursor doesn't go on depositing with its residues, and no foreign solid is named. One is named only if it's favoured at the end of every dose (in unlimited growth, of the precursor's), among the elements and the incomplete set of compounds, nearly all binary, that were calculated. The face also has to hold over one atom a nm² of each of its foreign elements, even if only in whole ligands, so a solid may be favoured within a window too. Of several, the one that gains most for each of its atoms is named, though another may be more stable. All four functionals put every checked deposition from a halide, a carbonyl or RuO4 too far uphill, by about half of its enthalpy's mean size, so a lack of growth, or etching, may be false even where they agree.", "doubt": "SiO leaves as fast as its vapour pressure in the model allows at 550 to 650 °C in rev-vdW-DF2; 550 to 650 °C in optB88-vdW; 425 to 475 °C in RPBE. That rate is an upper bound, and the pressure can be several powers of ten off, so any etching, onset or end of growth there is unsure. Near or below the simulated amounts of O*, DFT's layers rebuild the face or react, so their saturation is unsure, and a real face may go on reacting.", "rev-vdW-DF2": {"outcomes": {"50 to 550 °C": "no growth of MoSi2, with solid SiO2 favoured", "575 to 625 °C": "self-limited growth, with solid SiO2 favoured", "650 °C": "self-limited growth; a dose converts or removes nearly all of the main solid within reach, so the amounts may depend on that assumed depth"}, "°C": [100, 150, 200, 250, 300, 350, 400], "Mo in a cycle": [0, 0, 0.0069, 0, 0, 0, 0], "Si in a cycle": [0.017, 0, 0.014, 0, 0, 0, 0], "Mo from the precursor alone": [0.011, 0, 0, 0, 0, 0, 0], "still_changing_in_the_last_cycle": "75, 125 and 225 °C", "earlier_cycles_that_did_grow_where_the_last_doesn't,_if_ten_or_more": {"100 °C": 10}, "at_400_°C_where_the_cycles_give_no_growth": {"left_on_each_nm2": {"O*": 15, "SiO*": 4.9, "Si*": 2.3, "H*": 0.097}, "most_limiting_step": "MoO2Cl2* + Si* → MoO2Cl* + SiCl*, in the dose and purge of MoO2Cl2. Its barrier on the bare face is 0.66 eV. Made ten times faster both ways, it raises the growth a few cycles later from 2.9e-07 to 2.8e-06, the most of 26 tried that pile up no residue. Over the last 20 of 200 more cycles the mean growth is 2e-05 with that haste, and 2.1e-06 without."}}, "r²SCAN+rVV10": {"outcomes": {"50 to 650 °C": "no growth of MoSi2, with solid SiO2 favoured"}, "°C": [100, 150, 200, 250, 300, 350, 400], "Mo in a cycle": [0.018, 0, 0, 0.0066, 0, 0, 0], "Si in a cycle": [0.0084, 0, 0, 0.013, 0, 0, 0], "Mo from the precursor alone": [0.0056, 0.014, 0, 0, 0, 0, 0], "still_changing_in_the_last_cycle": "150 °C", "earlier_cycles_that_did_grow_where_the_last_doesn't,_if_ten_or_more": {"125 °C": 13}, "at_400_°C_where_the_cycles_give_no_growth": {"left_on_each_nm2": {"O*": 15, "SiO*": 5.2, "Si*": 1.6, "H*": 0.65}}}, "optB88-vdW": {"outcomes": {"50 to 550 °C": "no growth of MoSi2, with solid SiO2 favoured", "575 to 625 °C": "self-limited growth, with solid SiO2 favoured", "650 °C": "self-limited growth; a dose converts or removes nearly all of the main solid within reach, so the amounts may depend on that assumed depth"}, "°C": [100, 150, 200, 250, 300, 350, 400], "Mo in a cycle": [0, 0, 0, 0, 0, 0, 0], "Si in a cycle": [0, 0.0086, 0.11, 0, 0, 0, 0], "Mo from the precursor alone": [0.017, 0, 0, 0, 0, 0, 0], "still_changing_in_the_last_cycle": "75 to 100 and 200 °C", "earlier_cycles_that_did_grow_where_the_last_doesn't,_if_ten_or_more": {"100 °C": 11}, "at_400_°C_where_the_cycles_give_no_growth": {"left_on_each_nm2": {"O*": 15, "SiO*": 5.3, "Si*": 1.2, "H*": 0.28}}}, "RPBE": {"outcomes": {"50 to 400 °C": "no growth of MoSi2, with solid SiO2 favoured", "425 to 550 °C": "self-limited growth, off the film's composition, with solid SiO2 favoured", "575 to 600 °C": "self-limited growth, off the film's composition", "625 °C": "no growth of MoSi2; a dose converts or removes nearly all of the main solid within reach, so the amounts may depend on that assumed depth", "650 °C": "self-limited growth, off the film's composition; a dose converts or removes nearly all of the main solid within reach, so the amounts may depend on that assumed depth"}, "°C": [100, 150, 200, 250, 300, 350, 400], "Mo in a cycle": [0, 0, 0, 0, 0, 0, 0.041], "Si in a cycle": [0, 0, 0, 0, 0.029, 0.11, 0.082], "Mo from the precursor alone": [0.013, 0, 0, 0, 0, 0, 0], "still_changing_in_the_last_cycle": "100 and 375 to 400 °C", "earlier_cycles_that_did_grow_where_the_last_doesn't,_if_ten_or_more": {"125 °C": 14}, "at_400_°C_where_the_cycles_give_no_growth": {"left_on_each_nm2": {"O*": 13, "SiO*": 1.6, "H*": 0.22, "Si*": 0.071}, "most_limiting_step": "SiO* → SiO(g), in the dose and purge of H2. Its barrier on the bare face is 1.97 eV. Made ten times faster both ways, it raises the growth a few cycles later from 0.04 to 0.35, the most of 9 tried that pile up no residue. Over the last 20 of 200 more cycles the mean growth is 0.073 with that haste, and 0.036 without. The gas's vapour pressure may be what limits it."}}, "rev-vdW-DF2, if every adsorbate crowds every other": {"50 to 650 °C": "no growth of MoSi2, with solid SiO2 favoured"}, "rev-vdW-DF2, if a metal atom can join or leave the film with one halogen, as at a kink": {"50 to 550 °C": "no growth of MoSi2, with solid SiO2 favoured", "575 to 625 °C": "self-limited growth, with solid SiO2 favoured", "650 °C": "self-limited growth; a dose converts or removes nearly all of the main solid within reach, so the amounts may depend on that assumed depth"}}, "one_simulated_cycle": {"about": "Cycle 6 of rev-vdW-DF2's simulation at 575 °C, on each nm². Only the largest amounts are given.", "doses": [{"dose": "MoO2Cl2", "gases_given_off_less_taken_up": {"MoO2Cl2(g)": -0.44, "SiCl2(g)": 0.42, "SiO(g)": 0.15, "MoO2Cl(g)": 0.012, "MoOCl2(g)": 0.011}, "left_after_its_purge": {"O*": 15, "SiO*": 5.3}, "change_in_solids": {"MoSi2(s)": 0.29, "Mo5Si3(s)": 0.025}}, {"dose": "SiH4", "gases_given_off_less_taken_up": {"H2(g)": 4.1, "SiH4(g)": -2.1, "SiO(g)": 0.32}, "left_after_its_purge": {"O*": 14, "SiO*": 5.1, "Si*": 1.8}, "change_in_solids": {"MoSi2(s)": 0.12, "Mo5Si3(s)": -0.025}}, {"dose": "H2", "gases_given_off_less_taken_up": {"SiO(g)": 0.32, "H2(g)": -0.046, "H2O(g)": 0.046}, "left_after_its_purge": {"O*": 14, "SiO*": 5.1, "Si*": 1.4}, "change_in_solids": {}}]}, "simulated_window_up_to_400_°C": {"rev-vdW-DF2": "none", "r²SCAN+rVV10": "none", "optB88-vdW": "none", "RPBE": "none", "agreement": "No functional has one.", "rev-vdW-DF2, if every adsorbate crowds every other": "none", "rev-vdW-DF2, if the steps whose tops weren't found have no barrier": "none", "rev-vdW-DF2, if a metal atom can join or leave the film with one halogen, as at a kink": "none"}}